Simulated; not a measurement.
{"material": "amorphous Al₀.₉Sr₀.₁O₁.₄₅ on GaN", "family": "amorphous insulators on GaN and silicon carbide", "design": {"channel": "GaN", "host": "Al", "guest": "Sr", "share": 0.1, "nitrogen": 0}, "what": "one cell of amorphous Al₀.₉Sr₀.₁O₁.₄₅", "formula": "Al44Sr5O71", "method": "Quenched from the melt with the learned potential PET-MAD, which also gave the vibrations, and relaxed with its cell in r²SCAN (our DFT code). The gap with vibrations is from one snapshot, so its difference from the gap at rest is noisy. A gap is at Γ. It passes over one filled level for every 20 anions, and up to as many empty ones that are spread over fewer than ten atoms. Our DFT code is version 0.2.0, and VASP is version 6.6.1, in our patched build r10. PET-MAD gives forces in two ways, as the gradient of its energy and by a quicker direct prediction, which needn't agree with it. This cell was quenched with the gradient, and the glasses in the method's own check against measurements with the direct forces. The optical permittivity is from r²SCAN in VASP.", "check_against_measurements": {"summary": "Barriers for holes were compared with 18 photoemission values from three groups, mostly of simple oxides on GaN. A change of insulator within one group's values was 0.63 eV off, against 1.03 eV for predicting no change, but among the metal oxides alone it was hardly better than predicting no change. Barriers for electrons failed the same check (1.6 eV off, no better than no change), and oxynitrides, the interface's own dipole and the other properties are unchecked.", "properties": {"barrier for holes": {"bar": "missed, with an error in a change of 0.63 eV, where 0.5 was allowed and predicting no change gives 1.03", "least_change_taken_as_resolved": "0.65 eV"}}, "failed": {"barrier for electrons": "an error in a change of 1.63 eV, against a bar of 0.50 and 1.60 for predicting no change"}}, "known_limit": "Against 12 measured cases on GaN and SiC, ten of this method's conduction edges were within about 0.8 eV, as often high as low. MgO's was about 3 eV too low, and that of an oxide of Al and Ti 1.5 eV too high. So a change in the barrier for electrons between insulators was no better than predicting none.", "caveats": ["By our own rule, a cell is partly crystallised if its cations' strongest Bragg peak is over half a perfect crystal's. Glassy ones have 0.15 to 0.4 of it, and some lie between.", "The hybrid's gaps of these glasses can miss those of real films by about 2 eV either way. Silica's is 9.9 eV against a measured 8.9 (Afanas'ev and Stesmans, 2000), and MgO's barriers on GaN are 2.3 eV for holes and 0.1 for electrons, against a measured 1.2 and 2.8 (Supardan and colleagues, 2019)."], "quench_ps": 13.8, "partly_crystallised": false, "density_g_cm3": 3.16, "optical_permittivity_zz": 2.723, "gap_ev": {"r2scan": 4.443, "hse06": 5.506, "dielectric_dependent_pbe0": 7.413, "dielectric_dependent_pbe0_with_vibrations": 7.182}, "cations": {"Al": {"anions_around": 4.455, "median_bond_angstrom": 1.799}, "Sr": {"anions_around": 6.6, "median_bond_angstrom": 2.619}}, "largest_force_left_ev_angstrom": 0.047, "structure_from_learned_potential": {"lattice_angstrom": [[11.333, 0.0, 0.0], [0.0, 11.333, 0.0], [0.0, 0.0, 11.333]], "sites_fractional": [["O", 0.1989, 0.4061, 0.4968], ["O", 0.1033, 0.2241, 0.8204], ["O", 0.1064, 0.9514, 0.8718], ["O", 0.4674, 0.8974, 0.8754], ["O", 0.0613, 0.6502, 0.1393], ["O", 0.5523, 0.1213, 0.774], ["O", 0.1503, 0.8972, 0.326], ["Al", 0.0037, 0.9176, 0.3632], ["Sr", 0.6512, 0.8845, 0.7305], ["O", 0.495, 0.1111, 0.2718], ["O", 0.8771, 0.9059, 0.0984], ["O", 0.9564, 0.0811, 0.9949], ["O", 0.6067, 0.5092, 0.7232], ["O", 0.4454, 0.9534, 0.64], ["Al", 0.4298, 0.7524, 0.226], ["O", 0.7438, 0.1226, 0.9459], ["Al", 0.4634, 0.6055, 0.4751], ["Al", 0.2111, 0.2108, 0.2083], ["Sr", 0.005, 0.3935, 0.6951], ["Al", 0.7951, 0.8293, 0.2133], ["O", 0.2597, 0.8447, 0.54], ["Al", 0.4291, 0.0118, 0.7789], ["Al", 0.4144, 0.1149, 0.1386], ["Al", 0.1596, 0.0812, 0.8065], ["Al", 0.8789, 0.1935, 0.9089], ["Sr", 0.9295, 0.6751, 0.5653], ["Al", 0.4634, 0.2347, 0.3702], ["O", 0.3027, 0.6212, 0.443], ["O", 0.3733, 0.8238, 0.3581], ["Al", 0.2201, 0.9111, 0.1885], ["Al", 0.4567, 0.4861, 0.734], ["Al", 0.8512, 0.9658, 0.5242], ["O", 0.1311, 0.221, 0.071], ["O", 0.8221, 0.4909, 0.4957], ["Al", 0.7182, 0.5599, 0.8211], ["Sr", 0.2577, 0.2032, 0.5671], ["Al", 0.9812, 0.19, 0.1182], ["O", 0.8668, 0.2415, 0.7673], ["O", 0.7688, 0.8309, 0.5346], ["O", 0.4898, 0.8933, 0.1667], ["Al", 0.8137, 0.2028, 0.6296], ["O", 0.422, 0.3273, 0.7186], ["Al", 0.9317, 0.1933, 0.3747], ["O", 0.69, 0.5006, 0.2502], ["O", 0.5241, 0.742, 0.5302], ["Al", 0.5672, 0.4496, 0.3387], ["O", 0.2752, 0.0526, 0.1715], ["O", 0.0722, 0.7805, 0.6901], ["O", 0.5636, 0.9327, 0.4259], ["Al", 0.4268, 0.5914, 0.0067], ["Al", 0.3156, 0.4037, 0.0928], ["O", 0.4682, 0.1967, 0.5218], ["Al", 0.0102, 0.6668, 0.2809], ["Al", 0.1102, 0.3155, 0.9477], ["O", 0.2757, 0.5656, 0.0445], ["O", 0.6829, 0.2981, 0.6195], ["O", 0.9376, 0.8085, 0.9132], ["O", 0.2132, 0.3937, 0.2154], ["Al", 0.4224, 0.8724, 0.5085], ["O", 0.894, 0.0349, 0.3849], ["O", 0.1828, 0.5325, 0.7079], ["Al", 0.2304, 0.7614, 0.4083], ["Al", 0.1808, 0.7045, 0.066], ["O", 0.9991, 0.9057, 0.5204], ["O", 0.6113, 0.2945, 0.332], ["O", 0.358, 0.2542, 0.127], ["O", 0.4689, 0.46, 0.0799], ["Al", 0.7233, 0.254, 0.2267], ["Al", 0.2505, 0.5346, 0.5689], ["O", 0.5944, 0.5076, 0.4827], ["O", 0.6867, 0.7529, 0.3075], ["O", 0.6538, 0.278, 0.0944], ["O", 0.9284, 0.2308, 0.5264], ["O", 0.2907, 0.7697, 0.1591], ["Al", 0.6446, 0.8009, 0.4481], ["O", 0.696, 0.4884, 0.957], ["O", 0.7641, 0.7059, 0.1075], ["Al", 0.542, 0.2325, 0.6507], ["O", 0.9224, 0.5446, 0.2763], ["Al", 0.3743, 0.2687, 0.8588], ["O", 0.2881, 0.2232, 0.3552], ["O", 0.0793, 0.4648, 0.9095], ["Al", 0.0758, 0.7988, 0.8378], ["O", 0.5174, 0.6898, 0.0889], ["O", 0.8309, 0.1489, 0.1705], ["O", 0.9213, 0.8011, 0.302], ["Al", 0.7888, 0.7858, 0.9705], ["O", 0.518, 0.295, 0.9177], ["Al", 0.8201, 0.4638, 0.3467], ["O", 0.05, 0.1831, 0.2686], ["O", 0.0908, 0.6858, 0.4111], ["Al", 0.7767, 0.0277, 0.0786], ["O", 0.1189, 0.8698, 0.0813], ["Al", 0.534, 0.9102, 0.0138], ["O", 0.3197, 0.1198, 0.8248], ["O", 0.7263, 0.7116, 0.8479], ["O", 0.6871, 0.9077, 0.9818], ["O", 0.274, 0.3583, 0.9364], ["O", 0.7047, 0.9665, 0.2133], ["O", 0.9386, 0.3022, 0.0063], ["O", 0.8421, 0.3123, 0.3135], ["Al", 0.5973, 0.1619, 0.929], ["Al", 0.5935, 0.3916, 0.0178], ["Al", 0.6396, 0.6438, 0.1981], ["Al", 0.2675, 0.3854, 0.3587], ["O", 0.393, 0.5582, 0.856], ["Al", 0.003, 0.9313, 0.0021], ["O", 0.5108, 0.0712, 0.0234], ["O", 0.7791, 0.0523, 0.6251], ["Al", 0.2116, 0.5461, 0.8669], ["O", 0.1693, 0.6981, 0.9069], ["O", 0.8245, 0.5184, 0.7148], ["Sr", 0.9146, 0.516, 0.0566], ["Al", 0.5659, 0.9752, 0.2788], ["Al", 0.131, 0.8968, 0.6079], ["O", 0.4219, 0.3984, 0.3597], ["O", 0.1607, 0.0383, 0.6585], ["Al", 0.706, 0.463, 0.5991], ["O", 0.5, 0.6229, 0.3027], ["O", 0.4004, 0.5386, 0.606]]}, "structure_after_r2scan": {"lattice_angstrom": [[11.319, -0.013, 0.117], [-0.013, 11.368, -0.02], [0.117, -0.02, 11.278]], "sites_fractional": [["O", 0.1966, 0.4068, 0.4996], ["O", 0.1054, 0.2249, 0.8185], ["O", 0.1099, 0.9479, 0.8697], ["O", 0.4676, 0.8984, 0.8778], ["O", 0.0604, 0.6519, 0.1367], ["O", 0.5522, 0.1209, 0.7744], ["O", 0.151, 0.8994, 0.3273], ["Al", 0.0032, 0.9182, 0.3633], ["Sr", 0.6513, 0.8859, 0.7329], ["O", 0.4919, 0.1108, 0.2723], ["O", 0.8775, 0.9068, 0.0974], ["O", 0.9604, 0.0804, 0.9916], ["O", 0.6072, 0.5105, 0.7226], ["O", 0.4424, 0.9527, 0.6421], ["Al", 0.43, 0.7515, 0.2257], ["O", 0.7464, 0.119, 0.9437], ["Al", 0.4638, 0.6053, 0.4755], ["Al", 0.2097, 0.2111, 0.208], ["Sr", 0.0061, 0.3951, 0.6928], ["Al", 0.7952, 0.8297, 0.2133], ["O", 0.2574, 0.8463, 0.5405], ["Al", 0.4289, 0.0116, 0.7815], ["Al", 0.4142, 0.1161, 0.1388], ["Al", 0.1596, 0.081, 0.8074], ["Al", 0.8817, 0.1925, 0.9078], ["Sr", 0.9241, 0.6772, 0.5651], ["Al", 0.4623, 0.2351, 0.3705], ["O", 0.3021, 0.6224, 0.447], ["O", 0.3737, 0.8221, 0.3588], ["Al", 0.2213, 0.9116, 0.1882], ["Al", 0.4571, 0.4846, 0.7338], ["Al", 0.8488, 0.968, 0.5251], ["O", 0.1322, 0.2229, 0.0701], ["O", 0.8222, 0.4901, 0.4943], ["Al", 0.7188, 0.5605, 0.8196], ["Sr", 0.2561, 0.2039, 0.57], ["Al", 0.9818, 0.189, 0.117], ["O", 0.8667, 0.245, 0.768], ["O", 0.7652, 0.8341, 0.5351], ["O", 0.4892, 0.8933, 0.167], ["Al", 0.813, 0.2043, 0.6317], ["O", 0.4237, 0.3264, 0.7204], ["Al", 0.9297, 0.1934, 0.3738], ["O", 0.6908, 0.4995, 0.2473], ["O", 0.5217, 0.742, 0.5307], ["Al", 0.5661, 0.4491, 0.3374], ["O", 0.2746, 0.0536, 0.1705], ["O", 0.0705, 0.7783, 0.6881], ["O", 0.5611, 0.9335, 0.4267], ["Al", 0.4278, 0.5909, 0.0074], ["Al", 0.3146, 0.4036, 0.0929], ["O", 0.4671, 0.1967, 0.522], ["Al", 0.0093, 0.668, 0.2797], ["Al", 0.111, 0.3164, 0.9467], ["O", 0.2758, 0.5653, 0.046], ["O", 0.6818, 0.2978, 0.6198], ["O", 0.9411, 0.805, 0.9143], ["O", 0.2123, 0.3929, 0.2174], ["Al", 0.4198, 0.8719, 0.5105], ["O", 0.893, 0.0354, 0.3848], ["O", 0.1853, 0.5307, 0.712], ["Al", 0.23, 0.7607, 0.4098], ["Al", 0.1823, 0.7059, 0.0655], ["O", 0.996, 0.9074, 0.5216], ["O", 0.6103, 0.2944, 0.3291], ["O", 0.3585, 0.2547, 0.126], ["O", 0.4681, 0.4596, 0.0799], ["Al", 0.724, 0.2546, 0.2232], ["Al", 0.252, 0.5337, 0.5714], ["O", 0.5949, 0.5067, 0.481], ["O", 0.6853, 0.7528, 0.3075], ["O", 0.6553, 0.2772, 0.0905], ["O", 0.9264, 0.2323, 0.5249], ["O", 0.2909, 0.7694, 0.1595], ["Al", 0.6424, 0.8032, 0.4486], ["O", 0.6958, 0.4898, 0.9565], ["O", 0.7652, 0.7061, 0.1069], ["Al", 0.5412, 0.2306, 0.6505], ["O", 0.921, 0.5466, 0.2756], ["Al", 0.3761, 0.2672, 0.8612], ["O", 0.2854, 0.2232, 0.3561], ["O", 0.081, 0.4656, 0.9132], ["Al", 0.0792, 0.7955, 0.8363], ["O", 0.5184, 0.6879, 0.09], ["O", 0.8303, 0.1477, 0.1686], ["O", 0.9205, 0.8023, 0.3022], ["Al", 0.7905, 0.7847, 0.9689], ["O", 0.52, 0.2948, 0.9176], ["Al", 0.8194, 0.4632, 0.3451], ["O", 0.0489, 0.1814, 0.267], ["O", 0.0898, 0.6875, 0.4089], ["Al", 0.7767, 0.0264, 0.0774], ["O", 0.1206, 0.8711, 0.082], ["Al", 0.5353, 0.9118, 0.0142], ["O", 0.3192, 0.1192, 0.8277], ["O", 0.729, 0.7119, 0.8458], ["O", 0.6884, 0.9058, 0.9808], ["O", 0.2752, 0.3589, 0.9368], ["O", 0.7033, 0.9654, 0.2131], ["O", 0.9395, 0.3007, 0.0062], ["O", 0.8422, 0.3124, 0.3102], ["Al", 0.6011, 0.1638, 0.9302], ["Al", 0.5938, 0.3918, 0.0174], ["Al", 0.6403, 0.643, 0.198], ["Al", 0.266, 0.3844, 0.3602], ["O", 0.3946, 0.5592, 0.8564], ["Al", 0.0056, 0.93, 0.0013], ["O", 0.514, 0.072, 0.0247], ["O", 0.7787, 0.054, 0.6291], ["Al", 0.2142, 0.5459, 0.8693], ["O", 0.1745, 0.6989, 0.9061], ["O", 0.826, 0.518, 0.7131], ["Sr", 0.9146, 0.5159, 0.0566], ["Al", 0.5633, 0.9757, 0.2793], ["Al", 0.1273, 0.8981, 0.6082], ["O", 0.4206, 0.397, 0.3607], ["O", 0.1577, 0.0394, 0.6582], ["Al", 0.7054, 0.462, 0.5979], ["O", 0.4996, 0.6208, 0.3027], ["O", 0.4015, 0.5342, 0.6053]]}, "run_times": ["r²SCAN and HSE06 on the channel's crystal in our DFT code (4 atoms): 11 s on 16 vCPUs (Intel Xeon).", "melt and quench of the insulator on the channel with PET-MAD, 10 runs (302 atoms): 867 to 3,947 s each on 16 vCPUs (AMD EPYC, Intel Xeon).", "r²SCAN relaxation of the stack in our DFT code, 10 runs (392 atoms): 369 to 1,184 s each on 16 vCPUs (Intel Xeon).", "melt, quench and vibrations of the glass with PET-MAD, on its energy's gradient, 6 runs (120 atoms): 3,683 to 3,813 s each on 4 vCPUs (AMD EPYC).", "r²SCAN relaxation of the glass in our DFT code, 6 runs (120 atoms): 91 to 469 s each on 16 vCPUs (AMD EPYC, Intel Xeon).", "levels of the glass in our DFT code, once with HSE06 and twice with dielectric-dependent PBE0, 6 runs (120 atoms): 153 to 472 s each on 16 vCPUs (AMD EPYC, Intel Xeon)."]}